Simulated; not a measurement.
{"formula": "Ca2PdO4", "space_group": "Pbam", "property": "point defect", "of": {"defect": "Y on Ca's site"}, "method": {"name": "HSE06 supercell at one k-point, with the atoms held where r²SCAN left them after a search in PBEsol, and corrected for its size", "program": "VASP 6.6.1, with our DFT code for the band gap and the permittivities, and pydefect 0.10.1 for the correction"}, "notes": ["Charges from +1 to −1 were calculated, in a supercell of 84 atoms whose images lie 11.0 Å apart. There, at one mean-value k-point, away from Γ, VASP relaxed eleven defect structures with PBEsol, and then, with r²SCAN, the best at each charge that the defect held. A relaxation stops, often at its first step in the second functional, once it is predicted to gain under 4 meV more in the first or 8 meV in the second, and that gain is counted. One that runs out of steps may have up to 50 meV left. The size correction (after Kumagai and Oba) uses a static permittivity of 11.3 to 13.7 by axis.", "Only the nearest neighbours are listed, so longer bonds may be left out.", "In such a compound of Pd, HSE06's gap may be too wide as well as too narrow, and the levels' depths err with it."], "caution": "Some of these results are doubtful; see the notes after them.", "values": {"host_band_gap_eV": 2.44, "stable_charges": [1, 0], "further_charges_may_be_stable": true, "transition_levels": [{"charges": "+1/0", "above_valence_band_eV": 1.69, "below_conduction_band_eV": 0.75}]}, "structure": {"cell": {"a": 5.756, "b": 9.422, "c": 3.204}, "sites": [["Ca", "4g", 0.0825, 0.3151, 0], ["Pd", "2b", 0, 0, 0.5], ["O", "4g", 0.213, 0.0488, 0], ["O", "4h", 0.1334, 0.8029, 0.5]], "relaxed_in": "r²SCAN", "starting_structure": "a calculated one from the Open Quantum Materials Database"}, "ground_state": {"method": "r²SCAN", "program": "our DFT code", "energy_above_hull_meV_per_atom": 0, "magnetic_order": "none"}, "notes_on_the_results": {"notes": ["VASP then ran HSE06 on three of the defect's structures and on the perfect cell, with the atoms held. Those are the states that were stable in r²SCAN or might become so, and the hybrid hasn't tested any other charge. The valence-band top is the perfect cell's highest level, moved by r²SCAN's step from its k-point to the true top, and the gap of 2.4 eV is HSE06's by our DFT code.", "As the Fermi level rises through the gap, the defect's charge goes from +1 to 0. (+1/0) lies 1.69 eV above the valence-band top and 0.75 eV below the conduction-band bottom. No negative state was found to be stable in the gap (but no starting structure put a second electron into the first one's distortion).", "Counting from the valence-band top, the study from r²SCAN's energies, in the same gap, has (+1/0) at 1.71 eV. That study's energy at a charge of 0 isn't plain r²SCAN's, whose self-interaction tends to spread a carrier. The trapped electron's energy is taken from its orbital, as calculated in the same structure without that carrier.", "At a charge of +1, it has 7 O at 2.25 to 2.57 Å, where Ca had 7 O at 2.29 to 2.62 Å. At a charge of 0, with one unpaired electron and 60% of the atoms' spin on one Pd, it has 7 O at 2.23 to 2.59 Å, where Ca had 7 O at 2.29 to 2.62 Å.", "With self-interaction taken out, the study in r²SCAN traps an electron 0.72 eV from the conduction-band bottom, at a charge of 0. Methods can differ by half an eV or more on such a carrier, even on one structure.", "At a charge of −1 the extra electrons spread widely from each of the search's usual starting structures that settled in PBEsol, whose conduction band lies too low. A DX centre isn't ruled out.", "The remaining notes are on the crystal's structure and ground state.", "In our tests on compounds of Rh, Ir, Pd, Pt or Au with oxygen or a halogen, so narrow a gap in r²SCAN was typically 45 to 65% narrower than HSE06's, which may itself be too wide."], "on_the_method": {"known_error": "Twenty donors' levels were 0.13 eV from measured ones on average, but the eight deeper than 0.1 eV were 0.3 off and the worst 1.2."}}, "run_times": {"this_property": ["Our DFT code, r²SCAN single point (14 atoms, 60 k-points): 8 s on 4 vCPUs (AMD EPYC).", "Our DFT code, HSE06 single point with band energies (14 atoms, 135 k-points, bands at 3 k-points): 88 s on 16 vCPUs (AMD EPYC).", "Our DFT code, r²SCAN single point with band energies (14 atoms, 135 k-points, bands at 4 k-points): 10 s on 4 vCPUs (AMD EPYC).", "Our DFT code, r²SCAN DFPT Γ-point phonons, permittivity and Born charges with their ground state (14 atoms, 120 k-points, further k-points of its own for the field's response): 54 s on 16 vCPUs (AMD EPYC).", "pydefect, finite-size charge corrections, 17 runs: 2 s each on 4 vCPUs, summing to 34 s.", "Its runs, timed or not, include those on the perfect crystal, and the semilocal search for the defect's structures."]}}